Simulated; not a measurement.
{"formula": "MnTi2S6", "space_group": "C2/m", "property": "magnetic ordering temperature, exchange couplings and magnons", "method": {"name": "r²SCAN+rVV10 fit to collinear orders' energies, with a classical Monte Carlo", "program": "The DFT code and UppASD 6.0.2", "known_error": "On insulators in our tests, it came within a quarter of the measured ordering temperature for 8 of 17, and was mostly too high."}, "notes": ["These values belong to the calculated collinear order, which may well not be the real one, and another order would have others.", "The couplings are from the energies of collinear orders, with the relaxed crystal held. 14 runs were made, in cells of up to 36 atoms. The k-meshes have 32 to 64 points.", "The Curie–Weiss temperature is much rougher than an ordering temperature, and can have the wrong sign where couplings compete.", "A coupling's neighbours are the number of such pairs that an atom of its first site has, on average.", "With the same couplings, quantum spins S would have mean-field and Curie–Weiss temperatures (S + 1)/S times as large as these classical ones.", "For Cr, Mn, Fe and Ni, r²SCAN's couplings are about 1.2 to 2.2 times too strong (judging by Alaei et al., arXiv:2504.15764). Classical spins order too low, which partly hides that in the temperature.", "The remaining notes are on the crystal's structure and ground state.", "r²SCAN+rVV10 can choose the wrong magnetic order, or give one to a crystal that really has none."], "caution": "Some of these results are doubtful; see the notes after them.", "structure": {"cell": {"a": 15.184, "b": 3.392, "c": 7.105, "beta": 107.03}, "sites": [["Mn", "2a", 0, 0, 0], ["Ti", "4i", 0.3335, 0, 0.6687], ["S", "4i", 0.1615, 0, 0.0872], ["S", "4i", 0.1671, 0, 0.5748], ["S", "4i", 0.4999, 0, 0.771]], "relaxed_in": "r²SCAN+rVV10", "starting_structure": "a calculated one from the Alexandria database"}, "values": {"neel_temperature_K": null, "mean_field_temperature_K": null, "curie_weiss_temperature_K": 68, "model_keeps_the_order": null, "magnon_bandwidth_meV": null, "mean_spins_with_what_they_induce_μB": {"Mn": 3.0}, "chief_couplings": [{"pair": "Mn–Mn", "distance_Å": 3.39, "neighbours": 2, "J_meV": 12.8}, {"pair": "Mn–Mn", "distance_Å": 6.78, "neighbours": 2, "J_meV": -4.1}]}, "ground_state": {"method": "r²SCAN+rVV10", "program": "dft", "energy_above_hull_meV_per_atom": 23, "magnetic_order": "antiferromagnetic"}, "notes_on_the_results": {"notes": ["They are fitted to E = −Σ J e·e over pairs of unit vectors, so a positive J favours parallel spins. There are 4 couplings, out to 7.8 Å, which take in those of longer bonds. Of the couplings, 2 are too small to tell from none, and taken as none. The fit misses the energies by 0.71 meV per spin, where those energies span 27 meV per spin. So large a misfit could hide weak couplings that matter, so the results are rough.", "All of one atom's couplings add up to: Mn +17.5 meV.", "Cooled in UppASD, the model ends in a spiral or canted state, 0.39 meV per spin below this order. That gain is 4.3% of the cooled state's energy. In that state the Mn–Mn pairs at 3.39 Å that are parallel in this order have a mean cosine of +0.79, and the Mn–Mn pairs at 6.78 Å that are parallel in this order have a mean cosine of +0.25. The gain is under twice what the fit misses its own energies by, so it doesn't show which state is really lower.", "In a classical Monte Carlo (UppASD) it is disordered even at a twenty-fifth of the 71 K of mean field, so no ordering temperature or magnons are given. Its couplings of over a twentieth of the strongest join the spins only into chains.", "The remaining notes are on the crystal's structure and ground state.", "Calculated moments can open a gap as narrow as this crystal's in one that is really a metal, as r²SCAN's do in TaSe₂, though a real gap may also be wider."]}, "run_times": {"this_property": ["r²SCAN+rVV10 single point, 14 runs (spin-polarised): from 7 s (18 atoms, 60 k-points) to 46 s (36 atoms, 36 k-points) on 16 vCPUs (AMD EPYC), summing to 3.5 min.", "UppASD, classical Heisenberg Monte Carlo temperature scan with the model's ground state (2 spins and 4 couplings per cell, supercells of some thousands of spins): 33 s on 16 vCPUs (AMD EPYC).", "Together these used 65 vCPU-minutes."]}}